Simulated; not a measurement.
{"formula": "LaAu", "space_group": "Pnma", "property": "relaxed structure and ground state", "method": {"name": "PBEsol", "program": "dft", "in_general": "The crystal is relaxed with density functional theory in a plane-wave PAW code, using PBEsol, a GGA functional, with spin. DFT starts from a learned potential's guess (PET-MAD or PET-OMat) where that lies near the starting structure, and from the starting structure too where the guess goes far. A few collinear magnetic orders are tried wherever a moment survives, and the relaxation keeps the starting symmetry unless such an order lowers it. All this is at 0 K, for perfectly ordered crystals, without zero-point energy, spin–orbit coupling, a Hubbard U or long-range dispersion forces."}, "values": {"volume_Å3_per_atom": 26.49, "density_g_per_cm3": 10.53, "formation_energy_eV_per_atom": -0.788, "band_gap_eV": 0.0, "magnetic_order": "none"}, "structure": {"cell": {"a": 7.512, "b": 4.798, "c": 5.881}, "sites": [["La", "4c", 0.1851, 0.25, 0.1425], ["Au", "4c", 0.04, 0.25, 0.6471]], "relaxed_in": "PBEsol", "starting_structure": "a calculated one from the Materials Project", "before_relaxation": {"space_group": "Pnma", "cell": {"a": 7.651, "b": 4.894, "c": 5.885}, "sites": [["La", "4c", 0.1878, 0.25, 0.147], ["Au", "4c", 0.0399, 0.25, 0.6513]]}}, "notes_on_the_results": {"notes": ["Relaxed LaAu: space group Pnma, 8 atoms in the primitive cell, 26.49 Å³ per atom, 10.53 g/cm³", "Neighbours: La has 7 Au at 3.11 to 3.18 Å and 8 La (4 at 3.92, 2 at 3.96 and 2 at 4.04 Å). Au has 2 Au at 3.02 Å and 7 La at 3.11 to 3.18 Å.", "Formation energy: −0.788 eV per atom, from double hcp La (space group P6_3/mmc) and fcc Au (space group Fm-3m).", "Magnetism: no moments. No lower state came from starting with parallel or opposed spins.", "Band gap (PBEsol): none, so it is a metal. The density of states at the Fermi level, averaged over about 0.1 eV, is 0.74 per eV per atom."]}, "run_times": {"this_calculation": ["PBEsol single point, 10 runs (8 atoms): from 9 s (210 k-points, light settings) to 48 s (160 k-points, spin-polarised, light settings) on 4 vCPUs, summing to 4.3 min.", "PBEsol single point, 2 runs (16 atoms, 105 k-points, spin-polarised, light settings): 11 to 12 s each on 16 vCPUs (AMD EPYC).", "PBEsol relaxation (8 atoms, 180 k-points, 7 steps): 42 s on 4 vCPUs (Intel Xeon).", "PBEsol single point with band energies (8 atoms, 224 k-points, bands at 180 k-points): 18 s on 4 vCPUs (AMD EPYC).", "Together these used 27 vCPU-minutes."]}}